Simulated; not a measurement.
{"formula": "Ti2GeC", "space_group": "P6_3/mmc", "property": "sound speeds, the Debye temperature, and rough estimates of the thermal conductivity", "method": {"name": "Christoffel's equation for sound, starting from the crystal as relaxed in PBE+D3", "program": "dft", "run_in": "PBE+D3", "by_quantity": ["Debye temperature, longitudinal speed of sound, transverse speed of sound: PBE+D3, from the elastic constants"], "in_general": "The elastic constants, from strained cells in the ground state's own method, give the speeds and the Debye temperature. Cahill's model gives the conductivity of a glass, and Slack's formula a rough one for the crystal, with no scattering calculated and the anharmonicity guessed from Poisson's ratio. In our test on 51 measured crystals, with r²SCAN's elastic constants, Slack's was typically off by a factor of 2.6, either way. The ground state's own program gives the stresses. Our own scripts fit the elastic constants to them, and apply the published formulas."}, "values": {"longitudinal_sound_speed_of_a_polycrystal_in_km/s": 7.53, "shear_sound_speed_of_a_polycrystal_in_km/s": 4.52, "Debye_mean_of_the_sound_speeds_in_km/s": 5.0, "highest_sound_speed_in_any_direction_in_km/s": 7.72, "lowest_sound_speed_in_any_direction_in_km/s": 4.22, "acoustic_impedance_of_a_polycrystal_in_MRayl": 43.5, "Debye_temperature_from_the_elastic_constants_in_K": 634, "least_lattice_thermal_conductivity_at_300_K_by_Cahill's_model_in_W/(m_K)": 1.31, "lattice_thermal_conductivity_at_300_K_by_Slack's_formula_in_W/(m_K)": null}, "structure": {"cell": {"a": 3.048, "c": 12.875}, "sites": [["Ti", "4f", "1/3", "2/3", 0.5897], ["Ge", "2c", "1/3", "2/3", 0.25], ["C", "2a", 0, 0, 0]], "relaxed_in": "PBE+D3", "starting_structure": "a calculated one from the Materials Project"}, "notes_on_the_results": {"notes": ["Sound, from the elastic constants by the DFT code's PBE+D3: in a polycrystal 7.53 km/s lengthwise and 4.52 in shear, from a bulk modulus of 170 GPa, a shear modulus of 118 GPa and a density of 5.78 g/cm³. Its acoustic impedance is 43.5 MRayl.", "The three waves' speeds in km/s are 7.32, 4.82 and 4.43 along a; 7.40, 4.82 and 4.82 along c. Over all directions they range from 4.22 to 7.72.", "Debye temperature: 634 K, from a mean speed of 5.00 km/s, which is over the single crystal's directions and weights the slowest waves most.", "Cahill's model gives 1.31 W/(m K) at 300 K for the conductivity that its lattice would have as a glass, which is roughly the least that it could have.", "In PBE+D3 it is a metal, whose electrons carry and scatter heat, so Slack's estimate is left out."]}, "run_times": {"this_calculation": ["PBE+D3 relaxation in a fixed cell for the elastic constants, 4 runs (8 atoms, 2,904 k-points): from 7 s (3 steps) to 69 s (5 steps) on 16 vCPUs (AMD EPYC), summing to 2.0 min."]}}